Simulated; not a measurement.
{"formula": "BiAlF6", "space_group": "R-3", "property": "Seebeck coefficient against doping and temperature", "of": {"carriers": "holes"}, "method": {"name": "Boltzmann equation at a constant relaxation time, on HSE06's bands with spin–orbit coupling, as our own script fitted them to its levels and r²SCAN's", "program": "The DFT code and BoltzTraP2 26.3.1", "known_error": "In our only tests with gaps over 1 eV in r²SCAN, on three oxides and TiCoSb, whose gaps reach 2.2 eV, it fell short of all 14 measured coefficients, typically by a third."}, "notes": ["BoltzTraP2 interpolated the bands from 77 k-points that symmetry leaves distinct, and misses further points near the edges by about 1 meV.", "Each mass is that of one parabolic band with as many holes and the same conductivity or Seebeck coefficient.", "The values without an axis are for grains of all orientations side by side.", "While one sign of carrier conducts, the coefficient depends on how the relaxation time changes with energy, and not on its length. The second set of values has scattering in proportion to the density of states, which in doped crystals missed measurements by more, nearly always falling short, and sometimes had the wrong sign.", "Doping only moves the Fermi level in the static crystal's bands, which is crude at 10²¹ per cm³. Phonon drag and polarons are left out, and whether the crystal can be so doped or so heated isn't calculated.", "The remaining notes are on the crystal's structure and ground state.", "Without spin–orbit coupling, the gap in r²SCAN of a compound of Pb, Bi or Po can be far wider than the real one, as it is in PbTe and Bi₂Te₃.", "With spin–orbit coupling a gap in r²SCAN is usually too narrow, so it needn't be nearer the real one than the gap without."], "caution": "Some of these results are doubtful; see the notes after them.", "values": {"net_doping_per_cm3": [1e+18, 1e+19, 1e+20, 1e+21], "seebeck_coefficient_microvolt_per_K": {"300 K": [751, 552, 355, 163], "600 K": [811, 612, 414, 216], "900 K": [834, 635, 437, 237]}, "seebeck_coefficient_with_scattering_by_density_of_states_microvolt_per_K": {"300 K": [708, 509, 312, 120], "600 K": [795, 597, 399, 208], "900 K": [854, 656, 458, 264]}, "seebeck_coefficient_by_axis_microvolt_per_K": {"a": {"300 K": [766, 568, 370, 174], "600 K": [822, 623, 425, 226], "900 K": [845, 646, 448, 248]}, "c": {"300 K": [745, 547, 349, 158], "600 K": [806, 608, 410, 212], "900 K": [829, 630, 432, 232]}}, "conductivity_over_relaxation_time_1e18_per_ohm_m_s": {"300 K": [0.0045, 0.045, 0.45, 4.1], "600 K": [0.003, 0.03, 0.3, 2.8], "900 K": [0.0022, 0.022, 0.22, 2.0]}, "conductivity_over_relaxation_time_by_axis_1e18_per_ohm_m_s": {"a": {"300 K": [0.0018, 0.018, 0.18, 1.7], "600 K": [0.0013, 0.013, 0.13, 1.2], "900 K": [0.001, 0.01, 0.1, 0.95]}, "c": {"300 K": [0.0099, 0.099, 0.98, 8.8], "600 K": [0.0064, 0.064, 0.63, 5.8], "900 K": [0.0045, 0.045, 0.45, 4.2]}}, "fermi_level_below_the_valence_band_top_eV": {"300 K": [-0.17, -0.11, -0.05, 0.02], "600 K": [-0.4, -0.28, -0.16, -0.03], "900 K": [-0.64, -0.46, -0.28, -0.09]}, "conductivity_mass_in_electron_masses": {"300 K": [6.3, 6.3, 6.3, 6.9], "600 K": [9.4, 9.4, 9.5, 10], "900 K": [13, 13, 13, 14]}, "seebeck_mass_in_electron_masses": {"300 K": [7.3, 7.3, 7.3, 6.9], "600 K": [5.8, 5.8, 5.8, 5.5], "900 K": [4.6, 4.6, 4.6, 4.4]}, "highest_power_factor_over_relaxation_time_1e10_W_per_m_K2_s": {"300 K": 11, "600 K": 13, "900 K": 11}, "doping_at_that_power_factor_per_cm3": {"300 K": 9e+20, "600 K": 1e+21, "900 K": 1e+21}, "seebeck_coefficient_at_that_power_factor_microvolt_per_K": {"300 K": 175, "600 K": 216, "900 K": 237}, "gap_of_these_bands_eV": 6.04}, "structure": {"cell": {"a": 5.199, "c": 14.19}, "sites": [["Bi", "3a", 0, 0, 0], ["Al", "3b", 0, 0, 0.5], ["F", "18f", 0.0044, 0.2856, 0.5739]], "relaxed_in": "r²SCAN", "starting_structure": "a calculated one from the Alexandria database"}, "ground_state": {"method": "r²SCAN", "program": "dft", "energy_above_hull_meV_per_atom": 52, "magnetic_order": "none"}, "notes_on_the_results": {"notes": ["The holes are so heavy that they may hop rather than move in bands, which the calculation assumes.", "The bands are r²SCAN's, corrected by a fit to HSE06's own levels at 57 k-points. Near the edges the fit misses a point that is left out of it by about 1 meV, on average.", "The bands have a gap of 6.04 eV, against a gap of 5.08 eV in r²SCAN with spin–orbit coupling.", "Within 0.3 eV of their top, the valence bands have maxima at the zone-boundary point k = (0, 0, 1.5) (one valley). Here k is in the reciprocal axes of the conventional cell. Valleys with a barrier of under 15 meV between them count as one.", "The highest power factor is sought among the dopings of 10¹⁷ to 10²¹ per cm³ that give the coefficient the carriers' own sign, and leave the Fermi level within 0.5 eV of the gap. At 600 and 900 K it is still rising at one of those limits."]}, "run_times": {"this_property": ["r²SCAN+SOC single point with band energies, 3 runs (8 atoms, 98 k-points): from 7 s (bands at 21 k-points) to 8 s (bands at 36 k-points) on 16 vCPUs (AMD EPYC), summing to 23 s.", "r²SCAN+SOC single point with band energies (8 atoms, 98 k-points, bands at 14 k-points): 14 s on 4 vCPUs (Intel Xeon).", "Gaussian-process model of a hybrid's correction to the bands, 3 runs: 1 to 2 s each on 4 vCPUs (AMD EPYC), summing to 4 s.", "HSE06+SOC single point with band energies, 2 runs (8 atoms, 4×4×4 k-mesh, light settings): 50 s (bands at 19 k-points) and 55 s (bands at 24 k-points) on 16 vCPUs (AMD EPYC).", "BoltzTraP2, band interpolation and Boltzmann transport (8 atoms, 2 bands, 77 irreducible k-points): 4 s on 4 vCPUs (AMD EPYC).", "BoltzTraP2, band interpolation and search for valleys (8 atoms, 2 bands, 77 irreducible k-points): 2 s on 4 vCPUs (AMD EPYC).", "Together these used 36 vCPU-minutes."]}}